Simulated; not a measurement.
{"formula": "K2ZnP4O12", "space_group": "Cc", "property": "large polarons", "method": {"name": "r²SCAN, by Fröhlich's model and Feynman's solution of it, from the band masses, the Born charges and the vibrations at Γ", "program": "dft", "known_error": "In our tests on six simple semiconductors and halides, the electrons' coupling lay within 20% of the value that follows from measurements in five (listed by Devreese, arXiv:cond-mat/0004497) and was half of it in CuCl (whose measured phonon we took from memory), and holes, edges of d or f bands and compounds of Pb, Bi or Po weren't tested."}, "notes": ["Masses are in electron masses, at the polar phonons' energy from each band edge, and α is the Fröhlich coupling. The model leaves out short-range forces, which can trap a carrier whatever its α.", "Here k is in the reciprocal vectors of the cell that is given.", "The remaining notes are on the crystal's structure and ground state.", "The gap in r²SCAN is typically 20 to 30% too narrow, by our tests."], "caution": "Some of these results are doubtful; see the notes after them.", "structure": {"cell": {"a": 11.106, "b": 12.519, "c": 7.651, "beta": 102.7}, "sites": [["K", "4a", 0, 0.1261, 0], ["K", "4a", 0.2001, 0.3655, 0.8337], ["Zn", "4a", 0.367, 0.1553, 0.1684], ["P", "4a", 0.0316, 0.1599, 0.494], ["P", "4a", 0.1867, 0.3114, 0.3394], ["P", "4a", 0.2587, 0.0736, 0.7567], ["P", "4a", 0.4795, 0.0765, 0.6011], ["O", "4a", 0.0019, 0.2368, 0.6282], ["O", "4a", 0.0834, 0.2216, 0.3407], ["O", "4a", 0.1016, 0.4115, 0.2581], ["O", "4a", 0.1482, 0.0897, 0.5868], ["O", "4a", 0.2382, 0.142, 0.9075], ["O", "4a", 0.2559, 0.3407, 0.5203], ["O", "4a", 0.2567, 0.2787, 0.2014], ["O", "4a", 0.27, 0.0444, 0.2788], ["O", "4a", 0.3737, 0.1234, 0.6909], ["O", "4a", 0.4379, 0.4161, 0.8983], ["O", "4a", 0.4673, 0.0411, 0.0743], ["O", "4a", 0.4893, 0.1489, 0.4497]], "relaxed_in": "r²SCAN", "starting_structure": "a calculated one from the Materials Project"}, "values": {"electron_frohlich_coupling": 3.73, "electron_polaron_binding_meV": 180, "electron_polaron_mass_m_e": 1.2, "hole_frohlich_coupling": 11.3, "hole_polaron_binding_meV": null, "hole_polaron_mass_m_e": null, "mean_longitudinal_polar_phonon_meV": 46}, "ground_state": {"method": "r²SCAN", "program": "dft", "energy_above_hull_meV_per_atom": 5, "magnetic_order": "none"}, "notes_on_the_results": {"notes": ["ε∞ is 2.44 and ε₀ is 7.26, and 1/ε∞ − 1/ε₀, as a mean over directions, is 0.269. The longitudinal polar modes that screen most lie between 13 and 158 meV. One mean stands for them only roughly.", "Electrons, at Γ: the conductivity mass is 0.52, and α uses ⟨√m⟩² = 0.52. Summed over the polar modes, α is 3.73, and with a mean phonon of 46 meV the length √(ħ/2mω) is 12.6 Å. The polaron is bound by 180 meV, and its mass is 1.2.", "Holes, at a point near k = (0.13, 0, 0.2): the conductivity mass is 4.2, and α uses ⟨√m⟩² = 4.7. Summed over the polar modes, α is 11.34, and with a mean phonon of 45 meV the length √(ħ/2mω) is 4.2 Å. The polaron is bound by 749 meV, and its mass is 1100. By direction and band, the masses run from about 3.1 to 13 or more, so one mass stands for them only roughly. The polaron's binding and mass count as no value, since so strongly coupled a carrier may well trap itself and hop, which a large polaron's model doesn't describe."]}, "run_times": {"this_property": ["r²SCAN DFPT Γ-point phonons, permittivity and Born charges with their ground state (38 atoms, 24 k-points, further k-points of its own for the field's response): 5.0 min on 16 vCPUs (Intel Xeon).", "r²SCAN single point with band energies, 2 runs (38 atoms, 24 k-points): 94 s (bands at 105 k-points) and 2.4 min (bands at 196 k-points) on 16 vCPUs (Intel Xeon).", "Together these used 2.4 vCPU-hours."]}}